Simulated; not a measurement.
{"formula": "K3AuO", "space_group": "Pm-3m", "property": "surface energy and band edges", "of": {"face": "(2 1 0)", "termination": "half a plane of KAu, with K2O at 1.16 Å beneath it as cut"}, "method": {"name": "r²SCAN+rVV10 on a slab, with HSE06 for the band edges that are marked so", "program": "dft", "known_error": "In our tests on ten faces, ionisation energies were on average 0.4 eV off in HSE06 and 0.8 in r²SCAN, and up to 1.1 and 1.7 too low (MgO), and seven faces' affinities 0.3 and 0.4 eV off on average, and up to 0.9 and 1.2; the surface energy is untested."}, "notes": ["The band edges are the crystal's own, and leave out the face's states in the gap.", "The cut leaves half of one plane on each side, and a face that ends in a whole plane can have very different values.", "The cut breaks 16.7 K–Au (3.66 Å) and 5.0 K–O (2.59 Å) bonds per nm², for the two new faces together.", "The slab is bare and stoichiometric. A learned potential (PET-OMat) chose its cut and starting positions, from which r²SCAN+rVV10 relaxed it, with its middle held. A reconstruction may have been missed.", "The values leave out spin–orbit coupling."], "caution": "The crystal's structure or ground state is in some doubt; see the notes after the results.", "structure": {"cell": {"a": 5.177}, "sites": [["K", "3c", 0, 0.5, 0.5], ["Au", "1a", 0, 0, 0], ["O", "1b", 0.5, 0.5, 0.5]], "relaxed_in": "r²SCAN+rVV10", "starting_structure": "a measured one from the Crystallography Open Database", "slab": {"atoms": 90, "thickness_A": 20.8, "surface_cell": {"a": 10.35, "b": 11.58, "gamma": 90.0}}}, "values": {"surface_energy_J_per_m2": 0.43, "ionisation_energy_eV": 2.59, "electron_affinity_eV": 1.95, "ionisation_energy_hse06_eV": 3.14, "electron_affinity_hse06_eV": 1.69, "gap_at_face_eV": 0.48, "filled_surface_states_above_valence_top_eV": 0.16, "tensile_surface_stress_averaged_over_directions_N_per_m": 0.2, "outer_atoms_move_out_from_slab_middle_A": {"K": -0.24, "Au": -0.37}}, "ground_state": {"method": "r²SCAN+rVV10", "program": "dft", "energy_above_hull_meV_per_atom": 31, "magnetic_order": "none"}, "notes_on_the_results": {"notes": ["Another cut of this face gives 0.43 J/m², as the mean of its two sides.", "The remaining notes are on the crystal's structure and ground state.", "Learned potentials relaxed some other structures of this formula and put them higher, and DFT didn't calculate them, so one may still be lower.", "In our tests on compounds of Rh, Ir, Pd, Pt or Au with oxygen or a halogen, so narrow a gap in r²SCAN+rVV10 was typically 45 to 65% narrower than HSE06's, which may itself be too wide."]}, "run_times": {"this_property": ["The learned potential PET-OMat, first guess at the structure, which DFT may not use (5 atoms): 11 s on 4 vCPUs (AMD EPYC).", "The learned potential PET-OMat, screening and relaxations of candidate slabs, 3 runs (at most 128 atoms): from 41 s (1 face) to 2.5 min (7 faces) on 16 vCPUs, summing to 5.4 min.", "r²SCAN+rVV10 single point, 12 runs: from 7 s (5 atoms, 252 k-points) to 57 s (30 atoms, 8 k-points, cell with vacuum) on 4 vCPUs, summing to 5.5 min.", "r²SCAN+rVV10 single point, 12 runs (cell with vacuum): from 16 s (20 atoms, 24 k-points) to 98 s (45 atoms, 55 k-points) on 16 vCPUs, summing to 8.6 min.", "r²SCAN+rVV10 relaxation in a fixed cell, 10 runs (cell with vacuum): from 12 s (15 atoms, 25 k-points, 4 steps) to 1.7 min (90 atoms, 6 k-points, 5 steps) on 16 vCPUs (AMD EPYC), summing to 7.9 min.", "r²SCAN+rVV10 single point with band energies, 5 runs (cell with vacuum): from 18 s (20 atoms, 36 k-points, bands at 17 k-points) to 3.1 min (90 atoms, 9 k-points, bands at 12 k-points) on 16 vCPUs (AMD EPYC), summing to 6.7 min.", "r²SCAN+rVV10 single point with band energies, 2 runs (5 atoms, bands at 1 k-point): 5 s (108 k-points) and 5 s (128 k-points) on 4 vCPUs (Intel Xeon).", "HSE06 single point with band energies (5 atoms, 108 k-points, bands at 1 k-point): 14 s on 16 vCPUs (AMD EPYC).", "HSE06 single point, 5 runs (cell with vacuum): from 31 s (15 atoms, 16 k-points) to 2.9 min (60 atoms, 4 k-points) on 16 vCPUs (AMD EPYC), summing to 8.0 min.", "Together these used 10 vCPU-hours.", "These runs were for 5 cuts of its faces together."]}}